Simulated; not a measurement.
{"formula": "Y10CoZn3", "space_group": "P6_3/mmc", "property": "magnetic ground state among collinear orders", "method": {"name": "r²SCAN", "program": "dft", "known_error": "On metals of V to Ni other than oxides and halides in our tests, it told rightly whether a magnet has a net moment or is an antiferromagnet in 82 of 96, made strong magnets' net moments 14% too large on average, and gave moments to 13 of 22 that have no magnetic order. Its competing phases and elements may have used any of our builds. Put on one zero, their energies agreed within 0.13 meV per atom in nine of ten, but about one magnetic run in fifty ended in another state."}, "notes": ["The moments are spins alone, and a site's is that within a sphere whose radius is about 0.4 of its atom's shortest bond.", "A label such as Y2 counts that element's sites, in the structure's order.", "r²SCAN puts the magnetic metals Cr, Fe and Co too low in energy beside many of their compounds, so one that has been made can seem unstable, most of all where that element is among its competing phases.", "Plain r²SCAN's moments in the antiferromagnetic metals that we tested were about right where the measured ones are large, but 1 to 2 μB too high where those are about 2 μB or less. Plain r²SCAN also gives moments, small or large, to many metals that have no magnetic order."], "caution": "Some of these results are doubtful; see the notes after them.", "values": {"magnetic_order": "antiferromagnetic", "kind_of_order_is_decided_in_this_method": false, "net_moment_μB_per_formula_unit": 0.0, "site_moments_μB": {"Y2": [0.04, -0.04], "Y3": [0.04, -0.04], "Co": [0.32, -0.32]}, "list_of_orders": [{"order": "the ground state's order (spins opposed in all of the Co–Co pairs at 7.25 Å)", "energy_meV_per_magnetic_atom": -4.9}, {"order": "no moments", "energy_meV_per_magnetic_atom": 0}]}, "structure": {"cell": {"a": 9.488, "c": 9.502}, "sites": [["Y", "2a", 0, 0, 0], ["Y", "6h", 0.5435, 0.087, 0.25], ["Y", "12k", 0.2092, 0.4184, 0.0652], ["Co", "2c", "1/3", "2/3", 0.25], ["Zn", "6h", 0.8855, 0.771, 0.25]], "relaxed_in": "r²SCAN", "starting_structure": "a guess, made by putting other elements into another crystal's structure, and relaxing or resizing it with learned potentials"}, "ground_state": {"method": "r²SCAN", "program": "dft", "energy_above_hull_meV_per_atom": 12}, "notes_on_the_results": {"notes": ["By their coarse meshes of k-points, the list's energies can be several meV off.", "The magnetic order is undecided, since the lowest states are too close to rank with confidence. The values are for one of them. Spins are opposed in all of the Co–Co pairs at 7.25 Å and in none at 9.49 Å. The spins form alternating (001) layers, 4.8 Å apart. DFT often gives a metal weak moments that the real one lacks, so this one's may not be real.", "This is the lowest state found from 12 collinear starts. The list's distances and energies, per Co, are from rougher runs with fewer k-points, on the structure relaxed from parallel spins. With the full k-points, and relaxed only where that promised a gain, this state lies 3.3 meV per Co below parallel spins. Relaxing this order promised next to no gain, so its structure is the one to which the parallel start relaxed."]}}